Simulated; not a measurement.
{"formula": "CaRh2Si2", "space_group": "I4/mmm", "property": "relaxed structure and formation energy", "method": {"name": "r²SCAN", "program": "dft", "known_error": "On alloys and other crystals with few anions or none in our tests, it missed measured formation enthalpies by 0.05 eV per atom and volumes by 1.5% on average."}, "notes": ["A learned potential took the relaxation's first steps, and DFT finished it. No distortion of lower symmetry was looked for, except any that an order of spins or orbitals brings, so the crystal may be unstable against one.", "The hull is built from a list of measured and predicted phases of these elements, in the same method. Most of those were relaxed by a learned potential and then loosely by DFT, which in a few left the potential's cell as it was.", "In our tests the cohesive energies of 22 transition metals missed by 0.4 eV per atom on average, and a compound carries its elements' errors in proportion.", "The states at the Fermi level are averaged over about 0.1 eV.", "The formation energy is relative to fcc Ca, fcc Rh and diamond Si."], "structure": {"cell": {"a": 4.074, "c": 10.001}, "sites": [["Ca", "2a", 0, 0, 0], ["Rh", "4d", 0, 0.5, 0.25], ["Si", "4e", 0, 0, 0.3727]], "relaxed_in": "r²SCAN", "before_relaxation": {"source": "a calculated one from the Materials Project", "space_group": "I4/mmm", "cell": {"a": 4.082, "c": 9.989}, "sites": [["Ca", "2a", 0, 0, 0], ["Rh", "4d", 0, 0.5, 0.25], ["Si", "4e", 0, 0, 0.3726]]}}, "values": {"formation_energy_eV_per_atom": -1.046, "energy_above_hull_meV_per_atom": 0, "cohesive_energy_eV_per_atom": 5.51, "band_gap_eV": 0.0, "states_at_fermi_level_per_eV_per_atom": 0.28, "unenhanced_sommerfeld_coefficient_mJ_per_K2_per_mol_of_atoms": 0.66, "density_g_per_cm3": 6.04, "volume_Å3_per_atom": 16.6, "magnetic_order": "none", "dimensions_of_bonding": 3, "is_polar": false, "nearest_neighbours_Å": {"Rh–Si": 2.38, "Ca–Si": 3.15}, "neighbours": {"Ca": "8 Si at 3.15 Å and 8 Rh at 3.23 Å [2 more Si at 3.73 Å]", "Rh": "4 Si at 2.38 Å, 4 Rh at 2.88 Å and 4 Ca at 3.23 Å", "Si": "4 Rh at 2.38 Å, 1 Si at 2.55 Å and 4 Ca at 3.15 Å [1 more Ca at 3.73 Å]"}, "lowest_mixture_of_other_formulas": [{"formula": "CaRh3Si2", "space_group": "Imma", "share_of_atoms": 0.436, "formation_energy_eV_per_atom": -0.993, "structure_is_from": "our own calculations"}, {"formula": "Ca2Rh3Si5", "space_group": "C2/c", "share_of_atoms": 0.364, "formation_energy_eV_per_atom": -0.843, "structure_is_from": "Alexandria"}, {"formula": "Ca3Rh4Si4", "space_group": "I-43m", "share_of_atoms": 0.2, "formation_energy_eV_per_atom": -0.956, "structure_is_by_analogy": true}], "energy_above_that_mixture_meV_per_atom": -115}, "notes_on_the_results": {"notes": ["Learned potentials relaxed some other structures of this formula and put them higher, and DFT didn't calculate them. The nearest is in space group P2_1/c, and is estimated to lie about 110 meV per atom higher.", "The relaxed crystal is itself among the listed phases, one from the Materials Project, and the Materials Project or the COD lists a sample in its space group.", "No lower state came from starting with parallel spins.", "Its electrons could fill whole bands, but these overlap the next by at least 1.99 eV."]}, "run_times": {"relaxation_and_ground_state": ["r²SCAN single point, 5 runs (5 atoms): from 2 s (400 k-points, light settings) to 9 s (400 k-points, spin-polarised, light settings) on 4 vCPUs (AMD EPYC), summing to 35 s.", "r²SCAN relaxation (5 atoms, 512 k-points, 6 steps): 27 s on 4 vCPUs (AMD EPYC).", "r²SCAN single point with band energies (5 atoms, 512 k-points, bands at 284 k-points): 17 s on 4 vCPUs (Intel Xeon).", "Together these used 5.3 vCPU-minutes."]}}